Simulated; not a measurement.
{"title": "A matched pair for the selective deposition of Mo: MoF₆, with no inhibitor, on Co(0001) and on Si₃N₄", "precursor": "MoF₆ [molybdenum hexafluoride]", "co-reactant": "H₂ [hydrogen]", "series": ["Selective deposition: MoF₆ [molybdenum hexafluoride], with no inhibitor, on two surfaces. The first is each member in turn, and the second is amorphous Si₃N₄ with 4.3 NH₂ and 4.3 NH per nm²"], "method": "Plane-wave PAW DFT, on periodic slabs. Learned potentials quenched any glass and proposed the poses and paths, and r²SCAN+rVV10 refined the lowest, so it gives the structures, bond lengths and charges. The other functionals' energies are single points on those structures, with hybrids only where the slab has a gap. A lower pose or path may exist, and only a few sorts of first reaction were searched.", "known_errors": "Such calculations failed our test of whether they predict a measured selectivity. A kinetic rule, which we fixed beforehand, turned their energies into a call of growth on one surface, on the other, or with no selectivity. It was right for 22 of 50 published cases (44%), where always saying “no selectivity” is right for 25. Of the 25 selective cases it got 6 and had 3 backwards, and it called 9 of the other 25 selective. Where all the functionals agreed it was right for 19 of 38. On 24 further cases it got 11, as does that same guess. This tests the slabs, the energies and that rule together, and says nothing of any one energy's accuracy. The simpler comparisons of rates that are given here weren't tested themselves, and neither they nor the methods' agreement should be read as a forecast of whether or where a film grows. Each surface is one small, ideal patch, which is taken to stay as it is. A rate is that of the most reactive site that was found, however scarce, so a face with few such sites can seem as reactive as one with many. Steps, grain boundaries, dirt, later reactions, the precursor's decomposition in the gas and the growth of nuclei are left out, so a ratio of first steps' rates isn't a film's selectivity. This method's transition states missed our check against measurements: r²SCAN+rVV10 put 18 of 19, mostly of small molecules on silicon and metals, lower against the gas than experiments do, and was off by 0.38 eV on average (76% of their mean size, or 3.7 decades in a rate at 250 °C), and rev-vdW-DF2 by 0.30 eV (59%). A second check judged r²SCAN+rVV10's mean errors by pass marks that we fixed beforehand. Its measurements are mostly of small molecules, and its desorptions mostly of weakly bound ones, near 200 K. The 55 free-energy barriers to desorption from metals were 22% off, mostly too high, which passes, but is no better than guessing one value for all (rev-vdW-DF2 was 30% off, mostly too low, and misses). Without Au and Ag r²SCAN+rVV10's error is 32%, which would miss. The 31 on bare oxides and graphite were 18% off, which passes (rev-vdW-DF2 was 29% off, and misses). The 20 prefactors of desorption were 1.5 decades off, mostly too high, which only just passes, but is no better than guessing one value for all. The 16 free-energy barriers to a first reaction on metals were 26% off, mostly too low, which misses (rev-vdW-DF2 was 26% off, mostly too low, and misses). The 14 free-energy barriers to a layer's decomposition on metals were 51% off, mostly too high, which misses, and is no better than guessing one value for all (rev-vdW-DF2 was 50% off, and misses). The worst was four times too high, in a perfect layer that left its fragments no free site, and 3 more layers gave no value. The 10 chances that a precursor reacts at a collision were 4.2 decades off, too high in 8, which misses, and is no better than guessing one value for all (rev-vdW-DF2 was 4.0 decades off, too high in 8, and misses). About half of those references are our estimates from the dose that saturates a face, whereas the calculation is for its best site. The 12 chances that H₂ or CH₄ reacts at a collision with a metal were 1.6 decades off, too high in 12, which passes (rev-vdW-DF2 was 1.0 decades off, too high in 10, and passes). The 43 full layers' densities were 27% off, which misses. On metals the outcome was right for 42 of 43 molecules that react on heating, and 18 of 27 that leave whole, which misses. Another 5 of its slowest cases hadn't ended. No rate was checked for a precursor of Mo, Ru or Hf, on a native oxide, or for any precursor on a layer. The Si₃N₄ slab isn't in its lowest form. The values here count from the slab as it was prepared, unless they say otherwise.", "definitions": "Energies are electronic ones, in eV, with no zero-point term. A binding energy, a top and a reaction energy count from the surface and the molecule apart, and are negative where they lie lower. A reaction's top is its highest saddle, or what stands in for one, and its products may lie higher still. Its barrier is that top above the whole molecule's bound state, as it's given. No barrier was searched between that state and the gas or a path's start, so the desorption barrier is taken as the binding's size. A reaction's values are those of the site where its path was followed, and its product may lie lower at another. A table of the fastest reaction's rates takes each method's own fastest at each temperature. A star marks what is bound to the surface, and ·H a molecule or ligand that has taken up a hydrogen.", "rates": {"about": "Rates are by transition-state theory, from each named method's energies on r²SCAN+rVV10's structures, with a value for each temperature. The spread is the range of the methods' logarithms. rev-vdW-DF2 and optB88-vdW are close kin, so their agreement shows little. Gases are ideal, with their translation, rigid rotation, symmetry number and spin. Calculated vibrations are r²SCAN+rVV10's harmonic ones, of the whole molecule and of the surface's light atoms that it engages. A small imaginary one counts as real, and any under 50 cm⁻¹ is raised to that. Estimated vibrations come from a rule of ours, which turns a gas's rigid motions into soft vibrations and is fitted to calculated ones, so their prefactors are only typical ones. On 919 calculated states, most of them outside that fit, it misses the free energy's thermal part by 12% on average (about 13-fold in a rate at 280 °C), and by far more with bulky ligands, so it's shifted to match a like calculated state where there is one. Every site is taken to cover 0.2 nm², to match the calculated one, to ignore its neighbours and to trap each molecule that strikes it while it's empty. Desorption follows from that by detailed balance. “At once” marks a constant over kT/h, about 10¹³ s⁻¹, where this theory fails and no spread is given. A reaction's rate is how fast an unreacted site is converted for good, if that were its only reaction. A product can fall back until its by-product leaves, or until a further step uses it up, which is assumed to take a second. Only the time that a site spends unreacted is counted, so a rate can exceed that step's. An H atom that splits off an arriving molecule on a metal is assumed not to return. The rate includes the wait for a molecule, so it can't exceed the collisions, and methods that all reach that limit may still differ on the barrier. Tunnelling, other conformers and a weakly bound molecule's free gliding are left out, so the spread isn't the whole error. These are single steps on an ideal face, and not rates of growth.", "celsius": [250, 400, 550], "pressures_Pa": {"precursor": 10, "co-reactant": 100}}, "surfaces": {"Co(0001)": {"is": "bare Co(0001)", "work_function_eV": {"r²SCAN+rVV10": 5.11}}, "Si₃N₄": {"is": "amorphous Si₃N₄ with 4.3 NH₂ and 4.3 NH per nm²", "note": "This is one patch of 1.2 nm² of one glass, whose sites differ from each other and from other patches'. Its top has tetrahedra that share an edge, which may be unusually reactive.", "slab's_band_edges_from_the_vacuum_eV": {"r²SCAN+rVV10": {"highest_filled": -4.53, "lowest_empty": -0.76}, "HSE06-D3(BJ)": {"highest_filled": -5.15, "lowest_empty": -0.75}}}}, "precursor_on_the_clean_surfaces": {"Co(0001)": {"cell": "0.84 nm², 64 atoms before the gas, 3×3 k-points and 570 eV", "whole_molecule": {"held_by": "3 bonds between its F and the face's Co", "shortest_distances_Å": {"its F to the face's Co": 2.01}, "its_most_stretched_bond": "Mo–F, by 9%", "bader_charge_of_the_bound_molecule_e": -1.01, "binding_energy_eV": {"r²SCAN+rVV10": -1.83, "rev-vdW-DF2": -1.21, "optB88-vdW": -1.43, "spread": "0.62 eV (34%)"}, "vibrations": "calculated", "desorption": {"log10_prefactor_per_second_at_400_C": 15.3, "log10_rate_constant_per_second": {"r²SCAN+rVV10": [-1.1, 2.6, 4.9], "rev-vdW-DF2": [4.8, 7.2, 8.7], "optB88-vdW": [2.7, 5.6, 7.3], "spread": [5.9, 4.6, 3.8]}}}, "fastest_reaction_by_r²SCAN+rVV10_at_400_C": {"equation": "MoF₆ → MoF₅* + F*", "doubts": ["Some of these results are doubtful; see the notes after them."], "sort": "scission of its Mo–F bond", "lengths_at_its_top_Å": {"Mo–F, parting": 2.58}, "bader_charge_of_the_gas's_atoms_at_its_end_e": -1.8, "barrier_eV": {"r²SCAN+rVV10": 0.35, "rev-vdW-DF2": 0.7, "optB88-vdW": 0.72, "spread": "0.37 eV (106%)"}, "reaction_energy_eV": {"r²SCAN+rVV10": -2.36, "rev-vdW-DF2": -1.43, "optB88-vdW": -1.59, "spread": "0.93 eV (39%)"}, "vibrations": "calculated", "log10_prefactor_per_second_at_400_C": 12.3, "notes_on_the_results": {"doubts": ["By r²SCAN+rVV10 at 400 °C its product mostly falls back, so its rate rests on the assumed further step, and would be higher if that is quicker, as when its parts move apart on the metal or one of them desorbs.", "Its reaction energy is that of a lower form of the product, to which no way was calculated."]}}}, "Si₃N₄": {"cell": "1.16 nm², 105 atoms before the gas, 1×1 k-points and 570 eV", "whole_molecule": {"held_by": "1 bond between its Mo and the face's N and 4 hydrogen bonds between its F and the face's H", "shortest_distances_Å": {"its Mo to the face's N": 2.32, "its F to the face's H": 2.12}, "bader_charge_of_the_bound_molecule_e": -0.38, "binding_energy_eV": {"r²SCAN+rVV10": -1.23, "rev-vdW-DF2": -0.95, "optB88-vdW": -1.14, "HSE06-D3(BJ)": -1.15, "spread": "0.28 eV (23%)"}, "vibrations": "calculated", "desorption": {"log10_prefactor_per_second_at_400_C": 17.3, "log10_rate_constant_per_second": {"r²SCAN+rVV10": [7.0, 9.3, 10.8], "rev-vdW-DF2": [9.7, 11.4, 12.5], "optB88-vdW": [7.9, 10.0, 11.3], "HSE06-D3(BJ)": [7.8, 9.9, 11.3], "spread": [2.7, 2.1, 1.7]}}}, "fastest_reaction_by_r²SCAN+rVV10_at_400_C": {"equation": "N–H* + MoF₆ → N–MoF₅* + HF", "doubts": ["Some of these results are doubtful; see the notes after them."], "sort": "exchange of its F with the face's N–H", "lengths_at_its_top_Å": {"N–H, parting": 1.43, "Mo–F, parting": 1.9, "Mo–N, forming": 2.2}, "barrier_eV": {"r²SCAN+rVV10": 0.59, "rev-vdW-DF2": 0.58, "optB88-vdW": 0.62, "HSE06-D3(BJ)": 0.6, "spread": "0.04 eV (7%)"}, "reaction_energy_with_the_by_product_in_the_gas_eV": {"r²SCAN+rVV10": -0.37, "rev-vdW-DF2": -0.33, "optB88-vdW": -0.47, "HSE06-D3(BJ)": -0.64, "spread": "0.31 eV (84%)"}, "desorption_barrier_of_the_by_product_eV": {"r²SCAN+rVV10": 0.44, "rev-vdW-DF2": 0.39, "optB88-vdW": 0.44, "HSE06-D3(BJ)": 0.35, "spread": "0.09 eV (20%)"}, "vibrations": "calculated", "log10_prefactor_per_second_at_400_C": 12.1, "notes_on_the_results": {"doubts": ["Another proposed path, which might be lower, came to nothing in DFT."]}}, "other_reactions": [{"equation": "MoF₆ → MoF₅* + F*, opening one of the face's Si–N bonds", "r²SCAN+rVV10": {"reaction_energy_eV": -1.85}, "notes_on_the_results": {"doubts": ["At 400 °C its product mostly falls back."]}}]}}, "co_reactant_on_the_clean_surface": {"Co(0001)": {"cell": "0.84 nm², 64 atoms before the gas, 3×3 k-points and 510 eV", "whole_molecule": {"held_by": "2 bonds between its H and the face's Co", "shortest_distances_Å": {"its H to the face's Co": 1.62}, "its_most_stretched_bond": "H–H, by 18%", "bader_charge_of_the_bound_molecule_e": -0.08, "binding_energy_eV": {"r²SCAN+rVV10": -0.34, "rev-vdW-DF2": -0.27, "optB88-vdW": -0.21, "spread": "0.13 eV (38%)"}, "vibrations": "calculated", "desorption": {"log10_prefactor_per_second_at_400_C": 14.0, "log10_rate_constant_per_second": {"r²SCAN+rVV10": [11.4, 12.0, 12.4], "rev-vdW-DF2": [12.1, 12.5, 12.8], "optB88-vdW": [12.7, 13.0, 13.2], "spread": [1.3, 1.0, 0.8]}}}, "fastest_reaction_by_r²SCAN+rVV10_at_400_C": {"equation": "H₂ → H* + H*", "doubts": ["Some of these results are doubtful; see the notes after them."], "sort": "scission of its H–H bond", "lengths_at_its_top_Å": {"H–H, parting": 1.14}, "bader_charge_of_the_gas's_atoms_at_its_end_e": -0.71, "barrier_eV": {"r²SCAN+rVV10": 0.06, "rev-vdW-DF2": 0.06, "optB88-vdW": 0.09, "spread": "0.03 eV"}, "top_eV": {"r²SCAN+rVV10": -0.27, "rev-vdW-DF2": -0.21, "optB88-vdW": -0.11, "spread": "0.16 eV (59%)"}, "reaction_energy_eV": {"r²SCAN+rVV10": -1.28, "rev-vdW-DF2": -0.98, "optB88-vdW": -0.89, "spread": "0.39 eV (30%)"}, "vibrations": "calculated", "notes_on_the_results": {"doubts": ["By r²SCAN+rVV10 at 400 °C its H could return within a second, so its rate holds only if that H is carried off."]}}, "log10_rate_of_the_fastest_reaction_per_site_per_second": {"r²SCAN+rVV10": [6.2, 6.1, 6.0], "rev-vdW-DF2": [6.2, 6.1, 6.0], "optB88-vdW": [6.0, 5.8, 5.7], "spread": [0.2, 0.3, 0.3]}}}, "co_reactant_on_what_the_precursor_leaves_at_250_C": {"Si₃N₄": {"the_fragment": "It's the product of N–H* + MoF₆ → N–MoF₅* + HF. The fragment is taken as given. By r²SCAN+rVV10 at 250 °C and 10 Pa it forms at 10^4.0 s⁻¹ for each site. That first reaction has doubts of its own. An atom that is called the face's may be the fragment's.", "cell": "1.16 nm², 110 atoms before the gas, 1×1 k-points and 570 eV", "whole_molecule": {"held_by": "no bond or hydrogen bond, going by distances", "shortest_distances_Å": {"its H to the face's Si": 3.14}, "bader_charge_of_the_bound_molecule_e": 0.0, "binding_energy_eV": {"r²SCAN+rVV10": -0.08, "rev-vdW-DF2": -0.09, "optB88-vdW": -0.11, "HSE06-D3(BJ)": -0.1, "spread": "0.03 eV"}, "vibrations": "calculated", "desorption": {"log10_prefactor_per_second_at_400_C": 12.4, "log10_rate_constant_per_second": {"r²SCAN+rVV10": [12.7, 12.6, 12.6], "rev-vdW-DF2": [12.6, 12.6, 12.5], "optB88-vdW": [12.4, 12.4, 12.4], "HSE06-D3(BJ)": [12.5, 12.5, 12.4], "spread": [0.3, 0.2, 0.2]}}}, "fastest_reaction_by_r²SCAN+rVV10_at_400_C": {"equation": "MoF₅* + H₂ → MoHF₄* + HF", "doubts": ["Some of these results are doubtful; see the notes after them."], "sort": "transfer of its hydrogen to the fragment's F", "lengths_at_its_top_Å": {"H–H, parting": 2.05, "Mo–F, parting": 3.18, "Mo–H, forming": 1.65}, "barrier_eV": {"r²SCAN+rVV10": 0.89, "rev-vdW-DF2": 0.95, "optB88-vdW": 1.01, "HSE06-D3(BJ)": 0.98, "spread": "0.12 eV (13%)"}, "top_eV": {"r²SCAN+rVV10": 0.81, "rev-vdW-DF2": 0.86, "optB88-vdW": 0.9, "HSE06-D3(BJ)": 0.88, "spread": "0.09 eV (11%)"}, "reaction_energy_with_the_by_product_in_the_gas_eV": {"r²SCAN+rVV10": 1.25, "rev-vdW-DF2": 1.23, "optB88-vdW": 1.31, "HSE06-D3(BJ)": 0.86, "spread": "0.45 eV (36%)"}, "the_same_with_the_product_settled_to_a_lower_form_which_the_rates_do_not_use_eV": {"r²SCAN+rVV10": 1.02, "rev-vdW-DF2": 0.99, "optB88-vdW": 1.09, "HSE06-D3(BJ)": 0.54, "spread": "0.55 eV (54%)"}, "desorption_barrier_of_the_by_product_eV": {"r²SCAN+rVV10": 0.64, "rev-vdW-DF2": 0.59, "optB88-vdW": 0.63, "HSE06-D3(BJ)": 0.6, "spread": "0.05 eV (8%)"}, "vibrations": "calculated", "log10_prefactor_per_second_at_400_C": 9.0, "notes_on_the_results": {"doubts": ["Its saddle is very loose, or another motion's."]}}, "log10_rate_of_the_fastest_reaction_per_site_per_second": {"r²SCAN+rVV10": [-6.8, -4.6, -3.3], "rev-vdW-DF2": [-7.2, -5.0, -3.6], "optB88-vdW": [-7.6, -5.2, -3.8], "HSE06-D3(BJ)": [-7.3, -5.1, -3.7], "spread": [0.8, 0.6, 0.5]}}}, "comparison": {"about": "These are calculated steps on ideal slabs, and no forecast of whether or where a film grows, even where the methods agree. A rule that we built on such steps called 22 of 50 published cases of selective deposition rightly (44%), where always saying “no selectivity” gets 25. What follows comes from the same states as the rates above. The precursor's uptake is how often an empty site gains it for at least a second. Where the bound molecule stays that long, every collision is assumed to count, less any that a calculated saddle before that state turns back. Otherwise it's the collisions times the chance of its likeliest reaction that leaves its central atom there. It has a range where a product can fall back or carry that atom off, or where the whole molecule, if it ignored its neighbours, would fill most sites but leaves within a second, as the further step that uses that state up takes a second or no time. Where r²SCAN+rVV10 has a by-product leave within that second, its calculated exit is the further step, and gives no range.", "log10_of_the_precursor's_uptake_on_Co(0001)_over_that_on_Si₃N₄": {"r²SCAN+rVV10": [0.2, 0.8, "-1.2 to 1.7"], "rev-vdW-DF2": ["-1.7 to 2.2", "-3.9 to 2.6", "-5.2 to 2.7"], "optB88-vdW": ["-1.8 to 0.5", "-3.8 to 1.8", "-6.1 to 2.4"], "spread": [2.0, 4.7, 4.9]}, "at_400_C": "By r²SCAN+rVV10, on Co(0001) the precursor is taken up by reacting (MoF₆ → MoF₅* + F*), at about 10^4 s⁻¹. On Co(0001) that uptake is an empty site's, but most sites hold the whole molecule, and so react at about 10^3 s⁻¹. On Si₃N₄ the precursor is taken up by reacting (N–H* + MoF₆ → N–MoF₅* + HF), at about 10^3 s⁻¹. Its calculated uptake is within tenfold on the two by r²SCAN+rVV10, but left undecided between the two by rev-vdW-DF2 and optB88-vdW. It's over 1 s⁻¹ on both by r²SCAN+rVV10."}, "run_times": {"about": "Measured hours of all the calculations that this pair draws on, most of which other records share. A card is a GPU.", "programs": ["dft", "dft", "PET-MAD-S 1.6.0", "PET-OMat-S 1.0.0", "simple-dftd3 1.7"], "r²SCAN+rVV10": {"core_hours": 597.53}, "rev-vdW-DF2": {"core_hours": 35.86}, "optB88-vdW": {"core_hours": 22.22}, "HSE06-D3(BJ)": {"core_hours": 2.89, "card_hours": 0.09}, "searches, and other runs": {"core_hours": 158.85, "card_hours": 0.1}}}